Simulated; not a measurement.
{"material": "amorphous La₆₂Si₂₃Hf₉Al₆ oxide", "nominal_atomic_percent": {"Al": 2.26, "Hf": 3.38, "La": 23.31, "O": 62.41, "Si": 8.65}, "how_its_cells_were_made": "The learned potential PET-MAD-S 1.6 cooled 6 melts of about 102 atoms (starting temperature 3400 to 4400 K) at 75 to 97 K/ps, with its pressure corrected to DFT's, to 45% of their starting temperature, and then to 300 K in a few ps. VASP, in r²SCAN+rVV10 without spin, then relaxed each glass's atoms and volume at 0 K. Springs kept the hot anions from pairing. So fast a quench leaves more disorder than a real glass has, and the composition may really crystallise or unmix.", "cell": "Number 5 of 6. One cell's values scatter about the glass's.", "atoms_in_the_cell": {"Al": 2, "Hf": 3, "La": 24, "O": 63, "Si": 9}, "structure": {"method": "A learned potential's quench, last relaxed in r²SCAN+rVV10 by our DFT code.", "cubic_cell_side_angstrom": 11.556, "positions_angstrom": {"Al": [[5.63, 6.24, 7.73], [11.55, 10.03, 11.14]], "Hf": [[5.29, 6.81, 10.53], [3.85, 8.55, 5.97], [6.12, 3.97, 3.71]], "La": [[9.85, 0.89, 8.47], [1.87, 4.85, 11.29], [0.3, 4.23, 7.91], [9.98, 9.48, 2.48], [3.22, 10.44, 11.29], [4.72, 3.14, 0.88], [2.55, 3.43, 3.75], [1.78, 10.11, 3.31], [2.31, 7.84, 8.83], [4.9, 0.01, 3.35], [0.83, 6.96, 5.15], [1.58, 1.08, 6.25], [7.02, 7.85, 4.61], [0.4, 1.47, 1.19], [3.85, 7.04, 2.29], [9.41, 8.95, 7.09], [8.89, 4.83, 6.05], [7.62, 4.13, 9.29], [10.37, 6.69, 10.4], [5.68, 10.85, 7.61], [9.01, 5.03, 2.25], [4.15, 3.36, 7.83], [8.37, 9.75, 10.48], [8.16, 1.18, 1.36]], "O": [[11.18, 5.74, 1.2], [10.38, 8.8, 0.16], [10.9, 2.4, 6.17], [7.42, 5.48, 4.05], [8.44, 7.51, 2.32], [9.03, 4.83, 11.28], [5.58, 1.64, 7.02], [5.46, 7.27, 6.31], [0.53, 1.83, 8.59], [10.03, 0.1, 1.71], [6.97, 3.62, 1.95], [9.64, 4.86, 8.42], [11.51, 3.57, 10.85], [7.48, 0.46, 10.75], [2.98, 1.14, 8.22], [7.27, 0.41, 3.4], [2.6, 7.07, 6.59], [4.48, 5.08, 3.42], [4.75, 2.45, 3.22], [4.51, 5.45, 0.22], [4.04, 9.24, 7.83], [5.41, 0.86, 0.73], [1.9, 7.0, 0.93], [0.36, 2.09, 3.71], [7.74, 9.8, 1.33], [2.72, 0.58, 4.12], [9.7, 3.6, 4.06], [9.65, 0.9, 4.41], [2.39, 3.14, 1.39], [6.72, 6.55, 9.09], [5.09, 11.33, 9.89], [7.97, 10.45, 8.23], [1.35, 9.46, 10.21], [5.92, 8.14, 2.47], [9.34, 8.13, 9.14], [8.11, 2.53, 7.55], [0.87, 10.65, 1.08], [8.71, 7.15, 5.92], [0.17, 7.85, 2.83], [1.54, 5.66, 3.12], [11.45, 9.39, 4.89], [7.04, 2.96, 5.19], [11.29, 11.03, 6.97], [8.54, 9.98, 4.65], [1.96, 0.99, 10.8], [2.48, 3.31, 9.54], [2.49, 3.28, 6.2], [3.64, 10.13, 2.0], [0.87, 6.01, 9.48], [2.96, 8.2, 4.1], [9.18, 2.47, 10.22], [6.92, 7.62, 0.04], [11.2, 5.3, 6.03], [5.73, 2.45, 10.22], [7.61, 0.49, 6.02], [9.9, 2.88, 1.2], [0.3, 8.45, 7.26], [5.25, 9.92, 5.27], [2.11, 10.11, 6.04], [4.06, 8.26, 10.74], [4.22, 6.04, 8.86], [6.15, 4.61, 7.33], [10.43, 11.09, 10.24]], "Si": [[5.92, 0.87, 10.71], [10.54, 2.3, 4.57], [7.06, 1.99, 6.46], [8.29, 0.02, 4.6], [0.74, 6.59, 2.01], [1.97, 1.73, 9.37], [7.21, 8.27, 1.5], [9.96, 3.46, 11.22], [0.55, 9.77, 6.34]]}}, "density": {"method": "The volume that VASP's r²SCAN+rVV10 gave after the learned potential's quench.", "known_error": "It was 4% from the measured density (root mean square) in 45 oxide glasses and dense films.", "g_per_cm3": 5.58}, "thermal_conductivity": {"method": "Calculated by the harmonic theory of Allen and Feldman, in r²SCAN+rVV10 without spin, by our plane-wave PAW DFT code. That relaxed the cell's atoms again at its volume, to 0.003 eV/Å, and found its force constants by perturbation theory, at 500 eV and Γ. They were interpolated to 4×4×4 wavevectors, with the long-ranged forces of the Born charges. A mode's diffusivity sums its couplings to the others by the heat flux, and we gave that sum's delta function a Gaussian's standard deviation of 0.94 meV, which is four spacings of the lower half of the modes. The modes have Bose–Einstein statistics, and the structure is frozen at every temperature. Anharmonicity, the long free paths of sound waves, any electrons' heat and a film's interfaces are left out.", "known_error": "It usually reads low, and it failed its check on films. For about 55 bulk oxide glasses at room temperature, it gave a median 0.8 of the measured value, and 0.65 to 1.1 for eight in ten. About a quarter of those were measured as diffusivities, which we multiplied by our own heat capacities. For 19 oxide and nitride films the median was 0.8 too, but that range was 0.5 to 1.6, and it predicted the changes between one laboratory's films no better than assuming none. In–Zn and In–Ga–Zn oxides read 0.45 to 0.75, and no oxide of Hf or Zr could be checked. Other temperatures are nearly unchecked, and the cold values can be much lower still, as Si₃N₄'s was at 100 K.", "at_300_k_w_per_m_k": 0.651, "along_x_y_and_z_at_300_k_w_per_m_k": [0.666, 0.642, 0.643], "by_temperature_w_per_m_k": {"100 K": 0.382, "150 K": 0.493, "200 K": 0.567, "250 K": 0.616, "300 K": 0.651, "400 K": 0.692, "500 K": 0.715, "600 K": 0.729}}, "dielectric_response": {"method": "Perturbation theory in r²SCAN+rVV10 by our DFT code, on a shifted 2×2×2 mesh, with the ions' part from the harmonic modes at Γ. One soft mode can dominate that part in a cell.", "known_error": "These weren't themselves checked against measurements. In 356 oxide cells both constants were a median 2% above those of a method in VASP, whose static constant erred by about 25% against measured oxides. That one was 1.6 to 1.8 times too high for five of nine films with much La or Zr, and only 0.4 to 0.6 of the four highest measured constants, those of Nb₂O₅, SrTa₂O₆, LaLuO₃ and a bismuth borate.", "electronic_dielectric_constant": 3.67, "static_dielectric_constant": 18.0, "mean_born_charges_e": {"Al": 2.61, "Hf": 4.35, "La": 4.05, "O": -2.29, "Si": 3.16}}, "run_times": ["r²SCAN+rVV10 relaxation, perturbation theory with a field and Allen–Feldman sums in our DFT code (101 atoms): 659 s on 16 vCPUs (AMD EPYC)."]}